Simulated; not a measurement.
{"formula": "Pd4Pt5", "space_group": "Immm", "property": "plasma frequency and Fermi velocity", "method": {"name": "r²SCAN", "program": "The DFT code and BoltzTraP2 26.3.1", "known_error": "In our tests on 28 metals, its plasma frequencies missed the measured ones by 13% in the median and were mostly too high, most of all in the magnets Fe and FeSn, at 1.7 and 2.6 times the measured."}, "notes": ["BoltzTraP2 interpolated the bands from 14450 irreducible k-points. The sums over the Fermi surface are at 300 K, without spin–orbit coupling. The plasma frequency is Drude's, unscreened. All electrons are taken to have one mean free path λ, which isn't calculated. Correlations that make electrons heavier are left out.", "These are the figures of the magnetic order that is given, and can change much with that order."], "caution": "The crystal's structure or ground state is in some doubt; see the notes after the results.", "structure": {"cell": {"a": 2.766, "b": 8.345, "c": 11.771}, "sites": [["Pd", "4g", 0, 0.3348, 0], ["Pd", "4i", 0, 0, 0.3347], ["Pt", "2a", 0, 0, 0], ["Pt", "8l", 0, 0.3322, 0.3328]], "relaxed_in": "r²SCAN", "starting_structure": "a calculated one from the Alexandria database"}, "values": {"plasma_frequency_eV": 6.87, "rms_fermi_velocity_1e5_m_per_s": 3.87, "resistivity_times_mean_free_path_1e-16_ohm_m2": 4.94, "lowest_plasma_frequency_eV": 6.71, "highest_plasma_frequency_eV": 7.16, "resistivity_times_mean_free_path_along_best_axis_1e-16_ohm_m2": 4.48, "resistivity_times_mean_free_path_along_worst_axis_1e-16_ohm_m2": 5.26, "spin_polarisation_of_current_percent": -6}, "ground_state": {"method": "r²SCAN", "program": "dft", "energy_above_hull_meV_per_atom": 12, "magnetic_order": "ferromagnetic", "kind_of_order_is_decided_in_this_method": false}, "notes_on_the_results": {"notes": ["The plasma frequency is 7.16 eV along a, 6.75 along c and 6.71 along b, with a root mean square of 6.87.", "The resistivity times λ is 4.48 × 10⁻¹⁶ Ω m² along a, 5.14 along c and 5.26 along b, with a harmonic mean of 4.94.", "The mean plasma frequency is 4.72 eV for the majority spin and 5.00 eV for the minority spin, which add in squares. In these sums the two spins have 0.69 and 1.14 states per eV and atom, with root-mean-square velocities of 4.33 and 3.56 × 10⁵ m/s. With one relaxation time, the current's spin polarisation is 6%, in favour of the minority spin.", "The remaining notes are on the crystal's structure and ground state.", "The magnetic order is undecided, since the lowest states are too close to rank with confidence. DFT often gives a metal weak moments that the real one lacks, so this one's may not be real.", "Spin–orbit coupling takes the ground state's largest spin moment from 0.30 to 0.12 μB."]}, "run_times": {"this_property": ["r²SCAN single point with band energies, 61 runs (9 atoms, 648 k-points, spin-polarised): from 19 s (bands at 102 k-points) to 44 s (bands at 320 k-points) on 16 vCPUs, summing to 30 min.", "BoltzTraP2, band interpolation and Boltzmann transport, 4 runs (9 atoms, 35 bands): from 33 s (102 irreducible k-points) to 57 s (1,781 irreducible k-points) on 4 vCPUs (AMD EPYC), summing to 3.0 min.", "BoltzTraP2, band interpolation and Boltzmann transport, 2 runs (9 atoms, 35 bands): 2.1 min (5,040 irreducible k-points) and 15 min (14,450 irreducible k-points) on 32 vCPUs.", "Together these used 17 vCPU-hours."]}}